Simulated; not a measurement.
{"formula": "MgCd3Te4", "space_group": "P-43m", "property": "band gap", "method": {"name": "HSE06, without phonons or spin–orbit coupling, but for the values that name the coupling", "program": "dft", "known_error": "In our tests on 150 semiconductors to which it gave 1 to 4 eV, HSE06 missed the measured gap by 0.3 eV on average, and was up to about 1 eV too narrow in ionic ones."}, "notes": ["The change that spin–orbit coupling makes to the gap is from HSE06 made self-consistent with it.", "In our tests on 16 gaps under 4 eV, HSE06 with the coupling was 0.2 eV narrower than measured on average, and it can be 1 eV narrower in an ionic crystal."], "structure": {"cell": {"a": 6.496}, "sites": [["Mg", "1a", 0, 0, 0], ["Cd", "3c", 0, 0.5, 0.5], ["Te", "4e", 0.2472, 0.2472, 0.2472]], "relaxed_in": "r²SCAN+rVV10", "starting_structure": "a calculated one from the Alexandria database"}, "values": {"band_gap_eV": 2.0, "gap_type": "direct", "valence_top_at": "Γ", "conduction_bottom_at": "Γ", "least_direct_gap_eV": 2.0, "band_gap_with_spin_orbit_eV": 1.7, "least_direct_gap_with_spin_orbit_eV": 1.7}, "ground_state": {"method": "r²SCAN+rVV10", "program": "dft", "energy_above_hull_meV_per_atom": 2, "band_gap_eV": 1.63, "band_gap_with_spin_orbit_eV": 1.37, "magnetic_order": "none"}, "run_times": {"this_property": ["HSE06 single point with band energies (8 atoms, 32 k-points, bands at 1 k-point): 23 s on 16 vCPUs (AMD EPYC).", "HSE06 single point (8 atoms, 3×3×3 k-mesh): 11 s on 16 vCPUs (AMD EPYC).", "HSE06+SOC single point (8 atoms, 3×3×3 k-mesh): 47 s on 16 vCPUs (AMD EPYC).", "Together these used 22 vCPU-minutes."]}}